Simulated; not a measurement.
{"formula": "Zn3Ga2Sn", "space_group": "C2/m", "property": "orbital make-up of the electronic states", "method": {"name": "r²SCAN, with Löwdin's projections of the states", "program": "our DFT code", "known_error": "In our tests on 61 crystals, our DFT code and VASP agreed within 0.05 eV on a centre and 1 point on a share nine times in ten, but another choice of orbitals often changes a share by 10 to 60% of itself, and typically moves a centre by 0.1 eV, or by 0.3 for an early metal's d and 0.7 for a metal's p."}, "notes": ["Our DFT code projects the states on free atoms' orbitals, made orthogonal by Löwdin's method, and our own script averages over energy, so counts and shares are approximate.", "A shell's centre is the mean energy of the middle 80% of its filled states, over all its element's atoms, and its marks are the means around their 10% and 90% points. Its count includes its share of the bonds, so a formally empty shell has one too.", "In our tests against measurement (in arXiv:1505.05245 and arXiv:2007.11150), r²SCAN put the d states of Zn and Cd 1.6 to 3.2 eV too high.", "Energies are from the Fermi level, and states are counted down to −17 eV. A shell may have gaps between its marks, so its centre is a mean and needn't be a level. Weight in a distant band can pull a mark far out, and the centre too.", "Densities of states are of both spins, and are converged to about 5%, except beside narrow peaks and in dips. Those at the Fermi level are averaged over about 0.1 eV, so beside a steep edge they take in its tail.", "The rest of the states lies in shells that aren't named, such as most elements' outer s, or in no orbital, as between the atoms. Most metals' empty p shells aren't projected on, so their neighbours' counts and shares take in part of that weight.", "These states are calculated without spin–orbit coupling, which would split Sn 5p.", "The remaining notes are on the crystal's structure and ground state.", "r²SCAN puts grey tin, the reference for Sn, about 0.1 eV per atom too far below white tin, the metal (against the real difference in Mehl et al., arXiv:2010.07168). So a metal's formation energy can be about 0.1 eV too high for each Sn atom, as our fit to measured intermetallics also finds, with a wide scatter. That changes its energy above the hull only where elemental Sn is a competing phase."], "caution": "The crystal's structure or ground state is in some doubt; see the notes after the results.", "structure": {"cell": {"a": 11.819, "b": 3.876, "c": 10.765, "beta": 115.78}, "sites": [["Zn", "4i", 0.049, 0, 0.4064], ["Zn", "4i", 0.2908, 0, 0.5972], ["Zn", "4i", 0.3758, 0, 0.4026], ["Ga", "4i", 0.2094, 0, 0.7891], ["Ga", "4i", 0.5241, 0, 0.7856], ["Sn", "4i", 0.1273, 0, 0.009]], "relaxed_in": "r²SCAN", "starting_structure": "a calculated one from the Alexandria database"}, "values": {"filled_shells": {"Zn 3d": {"electrons_per_atom": 10.0, "centre_eV": -7.83, "lower_mark_eV": -8.4, "upper_mark_eV": -7.3}, "Ga 4s": {"electrons_per_atom": 1.4, "centre_eV": -5.95, "lower_mark_eV": -10.0, "upper_mark_eV": -1.6}, "Ga 4p": {"electrons_per_atom": 2.4, "centre_eV": -3.8, "lower_mark_eV": -8.8, "upper_mark_eV": -0.7}, "Sn 5s": {"electrons_per_atom": 1.5, "centre_eV": -6.67, "lower_mark_eV": -10.3, "upper_mark_eV": -1.8}, "Sn 5p": {"electrons_per_atom": 2.2, "centre_eV": -3.46, "lower_mark_eV": -8.5, "upper_mark_eV": -0.5}}, "states_at_the_fermi_level_per_eV_per_atom": 0.37, "mean_states_per_eV_per_atom_in_ranges_from_the_fermi_level": {"−1.5 to 0 eV": 0.35, "−0.3 to 0 eV": 0.34, "0 to 0.3 eV": 0.34, "0 to 1.5 eV": 0.33}, "shares_at_the_fermi_level_percent": {"Ga 4p": 33, "Sn 5p": 20, "Ga 4s": 9, "Sn 5s": 4, "Zn 3d": 1, "the rest": 33}, "states_at_the_fermi_level_per_eV_per_atom_of_its_element": {"Zn 3d": 0.01, "Ga 4s": 0.095, "Ga 4p": 0.36, "Sn 5s": 0.087, "Sn 5p": 0.45}}, "ground_state": {"method": "r²SCAN", "program": "our DFT code", "energy_above_hull_meV_per_atom": 105, "magnetic_order": "none"}, "notes_on_the_results": {"notes": ["Within 1.5 eV of the Fermi level the density of states, per eV and atom and averaged over about 0.1 eV, is highest (0.39) at −1.25 eV. Within 1.5 eV of the Fermi level it is lowest (0.30) at +1.30 eV.", "The remaining notes are on the crystal's structure and ground state.", "The crystal's relaxation moved far from the starting structure."]}, "run_times": {"this_property": ["Our DFT code, r²SCAN single point with density of states (12 atoms, 10×10×10 k-mesh, 18×18×18 k-mesh for the density of states): 2.9 min on 16 vCPUs (AMD EPYC)."]}}